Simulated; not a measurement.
{"formula": "CaZn", "space_group": "Cmcm", "property": "relaxed structure and formation energy", "method": {"name": "r²SCAN", "program": "dft", "known_error": "On alloys and other crystals with few anions or none in our tests, it missed measured formation enthalpies by 0.05 eV per atom and volumes by 1.5% on average."}, "notes": ["A learned potential took the relaxation's first steps, and DFT finished it. No distortion of lower symmetry was looked for, except any that an order of spins or orbitals brings, so the crystal may be unstable against one.", "The hull is built from a list of measured and predicted phases of these elements, in the same method. Most of those were relaxed by a learned potential and then loosely by DFT, which in a few left the potential's cell as it was.", "The states at the Fermi level are averaged over about 0.1 eV.", "The formation energy is relative to fcc Ca and hcp Zn."], "values": {"formation_energy_eV_per_atom": -0.249, "energy_above_hull_meV_per_atom": 0, "cohesive_energy_eV_per_atom": 2.03, "band_gap_eV": 0.0, "states_at_fermi_level_per_eV_per_atom": 0.75, "unenhanced_sommerfeld_coefficient_mJ_per_K2_per_mol_of_atoms": 1.77, "density_g_per_cm3": 3.35, "volume_Å3_per_atom": 26.14, "magnetic_order": "none", "dimensions_of_bonding": 3, "is_polar": false, "nearest_neighbours_Å": {"Zn–Zn": 2.6, "Ca–Zn": 3.13}, "neighbours": {"Ca": "7 Zn (2 at 3.13, 4 at 3.20 and 1 at 3.30 Å) and 6 Ca (4 at 3.85 and 2 at 3.94 Å)", "Zn": "2 Zn at 2.60 Å (116° apart) and 7 Ca (2 at 3.13, 4 at 3.20 and 1 at 3.30 Å)"}, "lowest_mixture_of_other_formulas": [{"formula": "Ca5Zn3", "space_group": "I4/mcm", "share_of_atoms": 0.571, "formation_energy_eV_per_atom": -0.191, "structure_is_from": "the Materials Project"}, {"formula": "CaZn2", "space_group": "Imma", "share_of_atoms": 0.429, "formation_energy_eV_per_atom": -0.318, "structure_is_from": "the Materials Project"}], "energy_above_that_mixture_meV_per_atom": -4}, "measured": ["Measured: density 3.23 g/cm³ (CrB type, X-ray density, X-ray diffraction)."], "structure": {"cell": {"a": 4.216, "b": 11.246, "c": 4.41}, "sites": [["Ca", "4c", 0, 0.1453, 0.25], ["Zn", "4c", 0, 0.4392, 0.25]], "relaxed_in": "r²SCAN", "before_relaxation": {"source": "a calculated one from the Materials Project", "space_group": "Cmcm", "cell": {"a": 4.203, "b": 11.201, "c": 4.45}, "sites": [["Ca", "4c", 0, 0.1453, 0.25], ["Zn", "4c", 0, 0.4391, 0.25]]}}, "notes_on_the_results": {"notes": ["Another structure of this formula, one built by analogy with a form of SrZn, in space group Pnma, lies 2 meV per atom below the crystal, which counts as a tie, and has nearly the same volume.", "The relaxed crystal is itself among the listed phases, one from the Materials Project, and the Materials Project or the COD lists a sample in its space group.", "No lower state came from starting with parallel or opposed spins."]}, "run_times": {"relaxation_and_ground_state": ["r²SCAN single point, 9 runs: from 3 s (4 atoms, 288 k-points, light settings) to 67 s (8 atoms, 144 k-points, spin-polarised, light settings) on 4 vCPUs (Intel Xeon), summing to 3.5 min.", "r²SCAN single point (8 atoms, 144 k-points, spin-polarised, light settings): 28 s on 16 vCPUs (Intel Xeon).", "r²SCAN relaxation (4 atoms, 420 k-points, 6 steps): 35 s on 4 vCPUs (Intel Xeon).", "r²SCAN relaxation (4 atoms, 2,112 k-points, 8 steps): 69 s on 16 vCPUs (Intel Xeon).", "r²SCAN single point with band energies (4 atoms, 480 k-points, bands at 351 k-points): 13 s on 4 vCPUs (Intel Xeon).", "Together these used 43 vCPU-minutes."]}}